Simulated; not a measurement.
{"series": "On the (110) face of a rutile dioxide, a metal atom takes 1 Me₂amd", "what_changes": "the compound", "about": "These values are gathered from the members' own records, and the series may have further members that aren't given here. A pair of members is compared in the methods that have both. The methods disagree on it if two put it in opposite orders, each by more than any stated margin, and it's otherwise too close to tell if one is within that margin. Signs are counted likewise. A percentage is null where the mean size is within the margin. Agreement between methods doesn't show that they're right.", "quantities": [{"quantity": "the energy to take up the last ligand from its acid, in eV", "methods_and_checks": ["A model of a step in thermal atomic layer etching. Materials and reagents are varied systematically, so this pair needn't be a known or workable etch. Each value is the energy of its equation's right side less the left, so a large positive one is a very unfavourable step. What isn't in square brackets is a gas. Each gas is the one written molecule, though some would condense or form dimers, as those of Al and Ga do strongly. Plane-wave PAW DFT, with no zero-point terms. Learned potentials proposed the structures, r²SCAN+rVV10 converged them, and any other method is a single point on those. RPBE has no dispersion term, so can put a state that dispersion binds, as it does a large adsorbed molecule, far too high. This sort missed our check against whether acetylacetone etches oxide powders continuously, a little or not at all, which tests only an order. Over 9 cases, the energy of an atom's whole removal from one flat face in r²SCAN+rVV10 put 7 of 20 like pairs (35%) in the measured order, where the mark was 75% and chance gives 50%. So these energies alone don't tell which oxides an acid etches. No other acid was tested. Split afterwards, 4 of 6 pairs of one valence were right, but only 3 of the other 14. The likely reason is that these energies lack the entropy of the gas that is used up, and so favour a metal that takes more ligands. With two or more ligands on the atom, one search alone can miss a far lower form. "], "members": [{"member": "SnO₂", "note": "[surface] + H(Me₂amd) → [Sn with 1 Me₂amd, 1 H]. Me₂amd is N,N'-dimethylacetamidinate. By a learned potential, the surface with 1 Me₂amd on its Sn atom and 1 H on its O atoms is metastable by about 1.0 eV. Its own record lists a doubt.", "r²SCAN+rVV10": -3.48, "HSE06-D3(BJ)": -3.46, "rev-vdW-DF2": -2.95, "RPBE": -1.35}, {"member": "TiO₂", "note": "[surface] + H(Me₂amd) → [Ti with 1 Me₂amd, 1 H]. Me₂amd is N,N'-dimethylacetamidinate. Its own record lists a doubt.", "r²SCAN+rVV10": -2.31, "HSE06-D3(BJ)": -2.39, "rev-vdW-DF2": -2.0, "RPBE": -0.31, "ωB97M-V": -2.4}], "agreement": {"margin": 0.03, "all methods but RPBE": {"on_each_member's_sign": {"agree": 2, "disagree": 0}, "on_each_pair's_order": {"agree": 1, "disagree": 0}}, "all methods": {"on_each_member's_sign": {"agree": 2, "disagree": 0}, "on_each_pair's_order": {"agree": 1, "disagree": 0}}, "HSE06-D3(BJ) against r²SCAN+rVV10": {"on_each_member's_sign": {"agree": 2, "disagree": 0}, "on_each_pair's_order": {"agree": 1, "disagree": 0}, "mean_difference": -0.03, "mean_absolute_difference_as_percent_of_the_mean_size": 1.7, "mean_absolute_difference_in_changes_between_members_as_percent_of_their_mean_size": 8.5}, "rev-vdW-DF2 against r²SCAN+rVV10": {"on_each_member's_sign": {"agree": 2, "disagree": 0}, "on_each_pair's_order": {"agree": 1, "disagree": 0}, "mean_difference": 0.42, "mean_absolute_difference_as_percent_of_the_mean_size": 14.5, "mean_absolute_difference_in_changes_between_members_as_percent_of_their_mean_size": 18.8}, "RPBE against r²SCAN+rVV10": {"on_each_member's_sign": {"agree": 2, "disagree": 0}, "on_each_pair's_order": {"agree": 1, "disagree": 0}, "mean_difference": 2.06, "mean_absolute_difference_as_percent_of_the_mean_size": 71.3, "mean_absolute_difference_in_changes_between_members_as_percent_of_their_mean_size": 11.1}}}]}